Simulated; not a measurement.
{"formula": "OsOF3", "space_group": "Cmcm", "property": "orbital make-up of the electronic states", "method": {"name": "r²SCAN+rVV10, with Löwdin's projections of the states", "program": "our DFT code", "known_error": "In our tests on 61 crystals, our DFT code and VASP agreed within 0.05 eV on a centre and 1 point on a share nine times in ten, but another choice of orbitals often changes a share by 10 to 60% of itself, and typically moves a centre by 0.1 eV, or by 0.3 for an early metal's d and 0.7 for a metal's p."}, "notes": ["Our DFT code projects the states on free atoms' orbitals, made orthogonal by Löwdin's method, and our own script averages over energy, so counts and shares are approximate.", "A shell's centre is the mean energy of the middle 80% of its filled states, over all its element's atoms, and its marks are the means around their 10% and 90% points. Its count includes its share of the bonds, so a formally empty shell has one too.", "What a shell has below the lowest energy that is counted, as in the 2s bands of N, O and F, is left out, so its count can be short.", "Energies are from the valence-band top, and states are counted down to −12 eV. A shell may have gaps between its marks, so its centre is a mean and needn't be a level. Weight in a distant band can pull a mark far out, and the centre too.", "The shares of the highest filled and the lowest empty state are means over any states that are degenerate with them. Those within 0.3 eV can differ, since a flatter band nearby can outweigh that state.", "The rest of the states lies in shells that aren't named, such as most elements' outer s, or in no orbital, as between the atoms. Most metals' empty p shells aren't projected on, so their neighbours' counts and shares take in part of that weight.", "These states are calculated without spin–orbit coupling, which would split Os 5d.", "The remaining notes are on the crystal's structure and ground state.", "Without a U, the gap in r²SCAN+rVV10 of a compound with moments on an open d shell can be several times too narrow.", "With spin–orbit coupling a gap in r²SCAN+rVV10 is usually too narrow, so it needn't be nearer the real one than the gap without.", "The magnetic orders were compared without spin–orbit coupling, which is strong on Os, and can change which is lowest.", "r²SCAN+rVV10 can choose the wrong magnetic order, or give one to a crystal that really has none."], "caution": "The crystal's structure or ground state is in some doubt; see the notes after the results.", "values": {"filled_shells": {"Os 5d": {"electrons_per_atom": 5.2, "centre_eV": -4.76, "lower_mark_eV": -8.8, "upper_mark_eV": -0.5}, "O 2p": {"electrons_per_atom": 4.6, "centre_eV": -5.76, "lower_mark_eV": -9.2, "upper_mark_eV": -2.3}, "F 2p": {"electrons_per_atom": 5.5, "centre_eV": -4.7, "lower_mark_eV": -7.4, "upper_mark_eV": -2.5}}, "shares_within_0.3_eV_of_the_valence_band_top_percent": {"Os 5d": 53, "O 2p": 35, "F 2p": 10, "the rest": 1}, "shares_within_0.3_eV_of_the_conduction_band_bottom_percent": {"Os 5d": 63, "O 2p": 29, "F 2p": 6, "the rest": 2}, "shares_of_the_highest_filled_state_percent": {"Os 5d": 52, "O 2p": 37, "F 2p": 10, "the rest": 1}, "shares_of_the_lowest_empty_state_percent": {"Os 5d": 65, "O 2p": 29, "F 2p": 5, "the rest": 2}}, "structure": {"cell": {"a": 7.956, "b": 5.393, "c": 5.384}, "sites": [["Os", "4c", 0, 0.2224, 0.25], ["O", "4a", 0, 0, 0], ["F", "4b", 0, 0.5, 0], ["F", "8g", 0.2356, 0.2601, 0.25]], "relaxed_in": "r²SCAN+rVV10", "starting_structure": "a calculated one from the Open Quantum Materials Database"}, "ground_state": {"method": "r²SCAN+rVV10", "program": "our DFT code", "energy_above_hull_meV_per_atom": 18, "magnetic_order": "antiferromagnetic"}, "notes_on_the_results": {"notes": ["The remaining notes are on the crystal's structure and ground state.", "The crystal lies 18 meV per atom above another structure of this formula, one built by analogy with a form of NbOF₃, in space group P2_12_12_1."]}, "run_times": {"this_property": ["Our DFT code, r²SCAN+rVV10 single point with density of states (20 atoms, 144 k-points, 847-point k-mesh for the density of states, spin-polarised): 1.7 min on 16 vCPUs (Intel Xeon)."]}}